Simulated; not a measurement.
{"formula": "Fe2Pt8Zn", "space_group": "C2/m", "property": "Bader charges", "method": {"name": "r²SCAN, with Bader's analysis of the density", "program": "our DFT code", "known_error": "In our tests on over 100 crystals, our DFT code's and VASP's mean charges of an element differed by 0.01 e in the median, and by about 0.3 e at most, in perchlorates, where our DFT code's match a calculation with all the electrons."}, "notes": ["Sites are numbered by element in the order of the structure's list, and are given only where an element's atoms differ by 0.05 e or more.", "A Bader charge is not an oxidation state: in a salt it's usually smaller, and in an alloy it also counts how the atoms share the space.", "Our own script averages the atoms' charges, and gives any maximum of the density on a bond between two like atoms of a non-metal or metalloid to those atoms.", "Electrons between the atoms, as in an electride, count as an atom's unless the density has a maximum there.", "The values leave out spin–orbit coupling.", "The remaining notes are on the crystal's structure and ground state.", "r²SCAN puts the magnetic metals Cr, Fe and Co too low in energy beside many of their compounds, so one that has been made can seem unstable, most of all where that element is among its competing phases.", "r²SCAN can give a metal moments that are too large, or that the real one lacks, and can choose the wrong order."], "structure": {"cell": {"a": 13.86, "b": 3.927, "c": 6.182, "beta": 105.85}, "sites": [["Fe", "4i", 0.2742, 0, 0.3513], ["Pt", "4i", 0.0992, 0, 0.46], ["Pt", "4i", 0.1803, 0, 0.9192], ["Pt", "4i", 0.357, 0, 0.8004], ["Pt", "4i", 0.4537, 0, 0.2731], ["Zn", "2a", 0, 0, 0]], "relaxed_in": "r²SCAN", "starting_structure": "a calculated one from the Alexandria database"}, "values": {"mean_charges_e": {"Fe": 0.97, "Pt": -0.34, "Zn": 0.76}, "charges_of_unlike_sites_e": {"Pt1": -0.36, "Pt2": -0.33, "Pt3": -0.39, "Pt4": -0.27}, "mean_basin_volumes_Å3": {"Fe": 9.5, "Pt": 16.6, "Zn": 10.1}}, "ground_state": {"method": "r²SCAN", "program": "our DFT code", "energy_above_hull_meV_per_atom": 55, "magnetic_order": "ferromagnetic"}, "run_times": {"this_property": ["Our DFT code, r²SCAN single point with Bader charges (11 atoms, 640 k-points, spin-polarised): 46 s on 16 vCPUs (AMD EPYC)."]}}